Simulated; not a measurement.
{"formula": "Co9S8", "space_group": "Fm-3m", "property": "Raman spectrum", "method": {"name": "harmonic modes at Γ, from force constants by displacements in r²SCAN", "program": "The DFT code, with our own scripts for the modes and their symmetries", "known_error": "In our tests on 8 metals, half of 23 measured Raman lines were met within 2.1%, but three were 13 to 15% off."}, "notes": ["Only a few kinds of bond are examined in naming a mode's motion, so it may also stretch others.", "The lines' areas aren't calculated.", "The magnetic order has less symmetry than the atoms, and the modes are averaged over its domains, so any splitting that it causes is left out.", "Scattering by magnons is left out.", "The k-points can move a metal's low modes far: in our tests a denser mesh raised one by half in one metal, and made a large imaginary one real in another.", "The remaining notes are on the crystal's structure and ground state.", "r²SCAN puts the magnetic metals Cr, Fe and Co too low in energy beside many of their compounds, so this crystal's energy above the hull may be too high."], "caution": "Some of these results are doubtful; see the notes after them.", "values": {"lines_allowed_by_symmetry": 8, "strongest_line_cm-1": null, "strongest_line_percent_of_area": null, "strongest_line_efficiency_1e-9_per_cm_per_sr": null, "total_efficiency_1e-9_per_cm_per_sr": null, "lines": [{"frequency_cm-1": 152, "symmetry": "T2g", "kinetic_energy_and_motion": "Co 68%, S 32%"}, {"frequency_cm-1": 222, "symmetry": "Eg", "kinetic_energy_and_motion": "Co 64%, S 36%"}, {"frequency_cm-1": 262, "symmetry": "T2g", "kinetic_energy_and_motion": "Co 92%"}, {"frequency_cm-1": 299, "symmetry": "A1g", "kinetic_energy_and_motion": "Co 97%"}, {"frequency_cm-1": 355, "symmetry": "T2g", "kinetic_energy_and_motion": "S 92%; stretches Co–S"}, {"frequency_cm-1": 407, "symmetry": "Eg", "kinetic_energy_and_motion": "S 64%, Co 36%; stretches Co–S"}, {"frequency_cm-1": 427, "symmetry": "T2g", "kinetic_energy_and_motion": "S 68%, Co 32%; stretches Co–S"}, {"frequency_cm-1": 436, "symmetry": "A1g", "kinetic_energy_and_motion": "S 97%; stretches Co–S"}], "optical_modes_by_where_symmetry_allows_them": {"Raman": "2A1g + 2Eg + 4T2g", "infrared": "5T1u", "neither Raman nor infrared": "A2u + Eu + 2T1g + 2T2u"}}, "structure": {"cell": {"a": 9.724}, "sites": [["Co", "4a", 0, 0, 0], ["Co", "32f", 0.3738, 0.3738, 0.3738], ["S", "8c", 0.25, 0.25, 0.25], ["S", "24e", 0.2387, 0, 0]], "relaxed_in": "r²SCAN", "starting_structure": "a measured one from the Crystallography Open Database"}, "ground_state": {"method": "r²SCAN", "program": "dft", "energy_above_hull_meV_per_atom": 50, "magnetic_order": "antiferromagnetic", "kind_of_order_is_decided_in_this_method": false}, "notes_on_the_results": {"notes": ["In r²SCAN the crystal has no gap, so any laser would be in resonance.", "Its harmonic spectrum, by frozen waves, isn't settled, since shifts of the atoms by about 0.003 Å changed the energy or the moments by more than harmonic forces allow. So its stability isn't known, and the same may have spoilt the numbers here.", "The remaining notes are on the crystal's structure and ground state.", "Its volume ends 6% smaller than in the measured structure from which it began, which is beyond the usual error.", "An atom of Co has a shortest bond of 2.32 Å, against 2.48 in the starting structure. So it may have ended in a lower spin state than the real crystal's, and then the structure, moments and gap aren't the real one's.", "Learned potentials relaxed some other structures of this formula and put them higher, and DFT didn't calculate them, so one may still be lower.", "The magnetic order is undecided, since the lowest states are too close to rank with confidence. DFT often gives a metal weak moments that the real one lacks, so this one's may not be real."]}, "run_times": {"this_property": ["r²SCAN finite-difference Γ-point phonons with their ground state (17 atoms, 7×7×7 k-mesh, spin-polarised): 1.7 h on 16 vCPUs (AMD EPYC)."]}}